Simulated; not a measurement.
{"step": "Si3H8* + Br* → SiH3SiH2SiH2* + HBr*", "covered_by": "Br*, 10 in the cell, or 7.4 a nm²", "face": "Mo₃Si(110)", "about": "Part of a network of reactions for the thermal atomic layer deposition of Mo3Si on itself. The slab was cut from the crystal at rev-vdW-DF2's lattice (a = 4.891 Å), and is 6.7 Å thick, with its lowest 44% of atoms held and Si outermost. In rev-vdW-DF2 it had the lowest surface energy of 15 endings of 5 low-index faces that aren't polar, each in its smallest cell, at chemical potentials midway between those of the film's equilibria with its two neighbouring solids. In rev-vdW-DF2's tests of this slab with Cl, CO and an adatom, a finer k-mesh than the energies' moved an energy of adsorption by up to 0.008 eV (0.5%), a wider cell (where the site was the same) by 0.005 eV (0.3%), and more held layers by 0.05 eV (3.1%), where the percentages are of those energies' mean size.", "method": "Plane-wave PAW DFT in our DFT code. rev-vdW-DF2 made the structures and vibrations, from starts that learned potentials proposed, and r²SCAN+rVV10, optB88-vdW and RPBE are single points on those structures. optB88-vdW is close kin to rev-vdW-DF2, so their agreement shows little. RPBE has no dispersion, so it binds large fragments too weakly, to the slab and to each other. A star marks what is adsorbed. Energies are electronic, with no zero-point energy unless they say so. PET-MAD ran with D3 dispersion. The slab is Mo48Si24, with its lowest 32 atoms held, in a cell of 1.35 nm² by 27.5 Å, with a dipole correction. Its k-mesh is 2×2 shifted for structures and 3×3 shifted for energies, which are extrapolated from a Gaussian smearing of 0.2 eV. Each energy had a search for lower electronic states. rev-vdW-DF2's also tested for a magnet, and the other methods have spin only where it found one. In a bond or a structure the slab's atoms are marked (s) and the layer's (l), and z is from the slab's highest atom under the layer alone. Atoms count as bonded within 1.22 times the sum of their covalent radii plus 0.1 Å, and hollows of different stacking aren't told apart. Wavenumbers are with the slab held still, so by the reduced mass the stretch of a bond to one of its atoms is too low, by up to about half where that atom is much the lighter. The layer is held still too, so the stretch of a heavy atom's bond to one of its light atoms can be several times too low. The layer's copies are spectators, and whatever the equation names is added to them. Every structure has that same count, which stay whole on the slab but are arranged anew, and its energy is taken against the layer alone, as its own search arranged it, which needn't be the lowest way. What is added can squeeze the spectators into the rest of a small cell, which can cost more than on a wide face at this coverage. Only a metal atom that is added, bare or in a complex, may bond to spectators, and not if one of its ligands is their like. Any other bond to one counts as another species, and so as another step. Whether such a layer would form, or last at a process's temperature, isn't tested here. Each reactant and product is at its lowest found, in a cell of its own with the whole layer. But Si3H8* was sought by landing the free molecule, so a lower form may lie behind a barrier. A path may pass through such a form, and the values still count from the given one.", "the_layer_alone_in_rev-vdW-DF2": {"copies_by_their_bonds": {"Br to 1 Mo and 1 Si": 6, "Br to 1 Mo": 2, "Br to 1 Si": 2}}, "search": "The learned potential PET-MAD began 36 scans and 80 guesses with the bonds half made, tried tops in 144 further arrangements of the spectators, and refined the lowest. DFT tried 1 of its lowest paths, and a lower one may exist. Moves between sites, of the spectators too, are taken to be faster than the step.", "known_errors": ["Against 15 barriers of small molecules on Ru, Rh, Ir and NiAl, derived from measurements (three are those of functionals that match molecular beams, one of them RPBE), the mean absolute error was 0.41 eV (46% of the mean size) in rev-vdW-DF2, 0.50 (55%) in r²SCAN+rVV10, 0.35 (39%) in optB88-vdW and 0.16 (18%) in RPBE. On average rev-vdW-DF2 put the 7 from the gas 0.56 eV (77%) too low, the 5 splittings on the surface 0.29 eV (31%) too low and the 3 recombinations 0.28 eV (22%) too high. In rev-vdW-DF2, 29 differences between them of over 0.2 eV (0.87 on average) were 58% off, and 86% had the right sign. So rev-vdW-DF2 missed our pass mark (0.2 eV and 25%, with differences under 50% off and 85% right in sign). RPBE met it. Trends between faces are barely tested. No measured case had a halogen, a precursor or a large ligand, or was on Mo or a silicide.", "That check is of clean faces. Among spectators only two values were checked, water's binding among O on Ru and CO's barrier to burning among O on Rh (with 0.44 of a layer, against the measured 0.5), and the mean absolute error was 0.18 eV (20% of the mean size) in rev-vdW-DF2, 0.33 (37%) in r²SCAN+rVV10, 0.18 (21%) in optB88-vdW and 0.27 (30%) in RPBE. These are too few for a pass.", "A lower arrangement may exist. A fragment that is no step's reactant has seldom had such a start.", "Of 161 random states and tops on covered faces, a search twice as long from another seed found one lower by over 0.1 eV for 29 (18%), by 1.12 eV at most, and only a higher one for 25. It found one for 1 of the 2 that had none.", "In 14 random cases with no spin in the narrower cells, VASP's r²SCAN+rVV10 gave the saddles' heights over their two ends within 0.008 eV of this program's on average (1.0% of their mean size), and 0.04 eV at worst."], "outcome": "The top is a saddle that was converged on DFT's forces, with a negative curvature along its mode. DFT relaxations from its two sides gave the structures before and after it. Those could stop at 0.05 eV/Å, so either may be a shelf and no true minimum.", "top_above_the_reactants_eV": {"covered": {"rev-vdW-DF2": 2.11, "r²SCAN+rVV10": 2.38, "optB88-vdW": 2.37, "RPBE": 3.19, "range": "1.08 eV, 43% of their mean size (0.27 eV without RPBE)"}, "clean": {"rev-vdW-DF2": 1.04, "r²SCAN+rVV10": 1.05, "optB88-vdW": 1.11, "RPBE": 1.16}}, "top_above_the_products_eV": {"covered": {"rev-vdW-DF2": 1.79, "r²SCAN+rVV10": 1.97, "optB88-vdW": 1.98, "RPBE": 2.6, "range": "0.81 eV, 39% of their mean size (0.19 eV without RPBE)"}, "clean": {"rev-vdW-DF2": 0.12, "r²SCAN+rVV10": 0.16, "optB88-vdW": 0.12, "RPBE": 0.34}}, "reaction_energy_eV": {"covered": {"rev-vdW-DF2": 0.32, "r²SCAN+rVV10": 0.41, "optB88-vdW": 0.4, "RPBE": 0.58, "range": "0.26 eV, 61% of their mean size (0.09 eV without RPBE)", "signs": "agree"}, "clean": {"rev-vdW-DF2": 0.92, "r²SCAN+rVV10": 0.88, "optB88-vdW": 0.99, "RPBE": 0.82}}, "rise_of_the_top_from_the_clean_face_eV": {"rev-vdW-DF2": 3.9, "r²SCAN+rVV10": 4.21, "optB88-vdW": 3.79, "RPBE": 4.63, "range": "0.84 eV, 20% of their mean size (0.42 eV without RPBE)", "signs": "agree"}, "rates": {"about": "By transition-state theory, at kT/h over the highest in free energy of the top and the two sides, with no tunnelling, diffusion or count of equivalent paths. Where two fragments meet, a constant is per site, and is to be multiplied by both coverages. The adsorbate's atoms vibrate harmonically on a rigid slab, with imaginary modes and those under 50 cm⁻¹ raised to that, which understates the entropy of what is loosely bound. They leave out the layer's own vibrations and the entropy of its arrangements.", "°C": [200, 300, 400], "forward": {"rev-vdW-DF2_zero_point_change_to_the_top_eV": -0.1, "rev-vdW-DF2_prefactor_over_the_top_at_300_°C_per_s": "4.0e+10", "log10_rate_constant_per_s": {"rev-vdW-DF2": [-10.8, -7.0, -4.4], "r²SCAN+rVV10": [-13.6, -9.4, -6.4], "optB88-vdW": [-13.5, -9.3, -6.4], "RPBE": [-22.2, -16.5, -12.5], "range": [11.4, 9.5, 8.1], "range_without_RPBE": [2.8, 2.4, 2.0]}}, "backward": {"rev-vdW-DF2_zero_point_change_to_the_top_eV": -0.08, "rev-vdW-DF2_prefactor_over_the_top_at_300_°C_per_s": "2.3e+11", "log10_rate_constant_per_s": {"rev-vdW-DF2": [-6.8, -3.6, -1.4], "r²SCAN+rVV10": [-8.7, -5.2, -2.8], "optB88-vdW": [-8.8, -5.3, -2.8], "RPBE": [-15.5, -10.8, -7.5], "range": [8.7, 7.2, 6.1], "range_without_RPBE": [2.0, 1.7, 1.4]}}}, "in_rev-vdW-DF2": {"apart": {"Si3H8*": "it lies clear of the slab", "Br*": "Br to 1 Si", "HBr*": "it lies clear of the slab", "SiH3SiH2SiH2*": "Si to 1 Mo and 1 Si; H to 1 Mo"}, "along_the_path": {"before": {"eV_against_the_top_on_the_structures_mesh": -1.0, "parting_Si1–H2_Å": 1.71, "forming_H2–Br12_Å": 3.16, "bonded": "Si to 2 Mo and 1 Si; H to 1 Mo (×2); Br to 1 Si"}, "top": {"eV_against_the_top_on_the_structures_mesh": 0.0, "parting_Si1–H2_Å": 2.26, "forming_H2–Br12_Å": 1.67, "bonded": "Si to 2 Mo and 1 Si; H to 1 Mo; Br to 1 Si"}, "after": {"eV_against_the_top_on_the_structures_mesh": -1.33, "parting_Si1–H2_Å": 3.17, "forming_H2–Br12_Å": 1.45, "bonded": "Si to 2 Mo and 1 Si; H to 1 Mo"}}, "at_the_top": {"bonds_to_the_slab_Å": {"Si1–Mo(s)": [2.59, 2.82], "Si1–Si(s)": [2.6], "H3–Mo(s)": [1.84], "Br12–Si(s)": [2.87]}, "own_bonds_Å": {"Si1–H3": 1.67, "Si1–H4": 1.51, "Si1–Si5": 2.39, "Si5–H6": 1.5, "Si5–H7": 1.49, "Si5–Si8": 2.36, "Si8–H9": 1.49, "Si8–H10": 1.49, "Si8–H11": 1.5, "H2–Br12": 1.67}, "bader_charge_e": -0.33, "bader_charges_e": {"Si1": 0.91, "Si5": 1.34, "Si8": 1.95, "Br12": -0.28}, "work_function_eV": {"the_layer_alone": 5.41, "with_it": 5.38}, "wavenumbers_cm-1": "556i 59 68 77 101 107 126 147 156 172 207 249 368 395 422 473 476 515 583 603 658 666 722 808 834 875 913 920 1330 1447 2036 2112 2137 2152 2162 2169", "to_the_nearest_spectators_Å": ["H7–Br(l) 2.96", "Br12–Br(l) 3.25", "Si5–Br(l) 3.29"], "structure_Å": "Si1 0.00 0.00 1.51; H2 1.81 1.32 1.25; H3 -1.60 0.21 1.09; H4 -0.12 1.18 2.45; Si5 -0.04 -1.42 3.44; H6 1.26 -1.04 4.08; H7 -0.16 -2.90 3.37; Si8 -1.70 -0.53 4.86; H9 -1.83 0.95 4.68; H10 -3.03 -1.18 4.66; H11 -1.25 -0.80 6.26; Br12 2.32 2.61 2.18; Mo(s) -1.69 0.05 -0.74; Mo(s) 1.35 0.37 -0.67; Si(s) -0.12 -1.90 -0.25; Si(s) 3.76 3.52 -0.14; Br(l) -0.01 -5.61 2.17; Br(l) 4.13 -0.09 2.22; Br(l) 2.36 -3.01 1.85"}}, "notes": ["Si3H8* is bound differently on the clean face (Si to 1 Mo; H to 1 Mo (×3); Si to 2 Mo and 2 Si), so the two faces' values are of unlike states.", "HBr* is bound differently on the clean face (Br to 1 Mo), so the two faces' values are of unlike states."], "doubts": ["Some of these results are doubtful; see the notes after them."], "notes_on_the_results": {"doubts": ["On PET-MAD 7 of 56 starts of Si3H8* broke up, so it may split where it reaches the slab, as most of those starts put it in a ready hole in the layer. Its state is only the lowest that stayed whole.", "On PET-MAD 9 of 48 starts of Si3H8* on the clean face broke up, so it may split as it lands. Its state is only the lowest that stayed whole.", "In rev-vdW-DF2 1 of 5 starts of HBr* on the clean face didn't stay as they were. The lowest of those became Br* + H*, 0.69 eV below the given state, which may be short-lived."]}, "run_times": ["a search for a fragment's layers with the learned potential PET-MAD (92 atoms): 2,892 s on 16 vCPUs (AMD EPYC).", "anneals by molecular dynamics, and relaxations with a learned potential, and not DFT (82 atoms): 86 s on one shared H100.", "relaxations with a learned potential, and not DFT (82 atoms): 2 s on one shared H100.", "rev-vdW-DF2 relaxation of a slab in our DFT code, 5 runs (82 atoms): 75 to 125 s each on 16 vCPUs (AMD EPYC).", "rev-vdW-DF2 single point on a slab in our DFT code, with a search for lower electronic states, 4 runs (82 to 94 atoms): 53 to 367 s each on 16 vCPUs (AMD EPYC, Intel Xeon).", "a search for a fragment's poses with the learned potential PET-MAD (83 atoms): 602 s on 16 vCPUs (AMD EPYC).", "a search for a step's saddles with the learned potential PET-MAD, 2 runs (84 to 94 atoms): 841 to 4,631 s each on 16 vCPUs (AMD EPYC, Intel Xeon).", "a search for a fragment's poses among spectators with the learned potential PET-MAD (93 atoms): 1,119 s on 16 vCPUs (AMD EPYC).", "rev-vdW-DF2 search for a saddle and its ends in our DFT code, with the learned potential PET-MAD choosing the steps (94 atoms): 630 s on 16 vCPUs (AMD EPYC).", "r²SCAN+rVV10 single point on a slab in our DFT code, with a search for lower electronic states, 2 runs (82 to 94 atoms): 157 to 250 s each on 16 vCPUs (AMD EPYC, Intel Xeon).", "optB88-vdW single point on a slab in our DFT code, with a search for lower electronic states, 2 runs (82 to 94 atoms): 56 to 193 s each on 16 vCPUs (AMD EPYC, Intel Xeon).", "RPBE single point on a slab in our DFT code, with a search for lower electronic states, 2 runs (82 to 94 atoms): 39 to 159 s each on 16 vCPUs (AMD EPYC, Intel Xeon).", "rev-vdW-DF2 force constants of an adsorbate by finite differences in our DFT code, 2 runs (94 atoms): 497 to 2,509 s each on 16 vCPUs (AMD EPYC, Intel Xeon)."]}